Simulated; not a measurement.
{"series": "recombinative desorption, as the site changes (reaction: H* + H* → H₂(g); crystal: Si; face: (001)-2×1; cover of the other sites: H; a guest atom: with one P atom in the nearest like top site that isn't bonded to the site)", "what_changes": "the site", "about": "These values are gathered from the members' own records, and the series may have further members that aren't given here. A pair of members is compared in the methods that have both. The methods disagree on it if two put it in opposite orders, each by more than any stated margin, and it's otherwise too close to tell if one is within that margin. Signs are counted likewise. A percentage is null where the mean size is within the margin. Agreement between methods doesn't show that they're right.", "quantities": [{"quantity": "the barrier from the lowest earlier minimum on the surface to the saddle, in eV", "methods_and_checks": ["Plane-wave PAW DFT on slabs in the DFT code, with no zero-point terms. A learned potential proposed the structures, r²SCAN+rVV10 converged them, and any other method is a single point on those. This sort of step missed our check against measurements. Against 6 measured barriers to the desorption of H₂ from Si, Ge and diamond, and of HCl and HBr from Ge, with zero-point terms added and the lowest of our mechanisms for each, r²SCAN+rVV10 was off by 0.33 eV on average (15% of their mean size), and too high in 4. On the same structures the error was 0.34 eV (15%) in HSE06-D3(BJ), 0.43 eV (19%) in rev-vdW-DF2, 0.49 eV (21%) in RPBE. Of 8 differences over 0.3 eV between those cases, r²SCAN+rVV10 had the right sign in 8, and was off by 0.63 eV (39%) on average. Most of the references rest on desorption peaks with an assumed prefactor, and are uncertain by about 15%. The largest misses, on diamond, are each for one mechanism. RPBE has no dispersion term, so can put a state that dispersion binds, as it does a large adsorbed molecule, far too high. The methods' agreement is therefore also counted without it."], "members": [{"member": "at neighbouring atoms of two dimers in one row (Si–H and Si–H)", "r²SCAN+rVV10": 2.34, "HSE06-D3(BJ)": 2.32, "rev-vdW-DF2": 2.09, "RPBE": 2.14, "ωB97M-V": 2.85}, {"member": "at the two atoms of one dimer (Si–H and Si–H)", "r²SCAN+rVV10": 2.68, "HSE06-D3(BJ)": 2.64, "rev-vdW-DF2": 2.51, "RPBE": 2.53}], "agreement": {"margin": 0.03, "all methods but RPBE": {"on_each_member's_sign": {"agree": 2, "disagree": 0}, "on_each_pair's_order": {"agree": 1, "disagree": 0}}, "all methods": {"on_each_member's_sign": {"agree": 2, "disagree": 0}, "on_each_pair's_order": {"agree": 1, "disagree": 0}}, "HSE06-D3(BJ) against r²SCAN+rVV10": {"on_each_member's_sign": {"agree": 2, "disagree": 0}, "on_each_pair's_order": {"agree": 1, "disagree": 0}, "mean_difference": -0.03, "mean_absolute_difference_as_percent_of_the_mean_size": 1.2, "mean_absolute_difference_in_changes_between_members_as_percent_of_their_mean_size": 5.9}, "rev-vdW-DF2 against r²SCAN+rVV10": {"on_each_member's_sign": {"agree": 2, "disagree": 0}, "on_each_pair's_order": {"agree": 1, "disagree": 0}, "mean_difference": -0.21, "mean_absolute_difference_as_percent_of_the_mean_size": 8.4, "mean_absolute_difference_in_changes_between_members_as_percent_of_their_mean_size": 23.5}, "RPBE against r²SCAN+rVV10": {"on_each_member's_sign": {"agree": 2, "disagree": 0}, "on_each_pair's_order": {"agree": 1, "disagree": 0}, "mean_difference": -0.175, "mean_absolute_difference_as_percent_of_the_mean_size": 7.0, "mean_absolute_difference_in_changes_between_members_as_percent_of_their_mean_size": 14.7}}}, {"quantity": "the largest rise on the whole way from the reactants to the products, any desorption included, in eV", "methods_and_checks": ["Plane-wave PAW DFT on slabs in the DFT code, with no zero-point terms. A learned potential proposed the structures, r²SCAN+rVV10 converged them, and any other method is a single point on those. This sort of step missed our check against measurements. Against 6 measured barriers to the desorption of H₂ from Si, Ge and diamond, and of HCl and HBr from Ge, with zero-point terms added and the lowest of our mechanisms for each, r²SCAN+rVV10 was off by 0.33 eV on average (15% of their mean size), and too high in 4. On the same structures the error was 0.34 eV (15%) in HSE06-D3(BJ), 0.43 eV (19%) in rev-vdW-DF2, 0.49 eV (21%) in RPBE. Of 8 differences over 0.3 eV between those cases, r²SCAN+rVV10 had the right sign in 8, and was off by 0.63 eV (39%) on average. Most of the references rest on desorption peaks with an assumed prefactor, and are uncertain by about 15%. The largest misses, on diamond, are each for one mechanism. RPBE has no dispersion term, so can put a state that dispersion binds, as it does a large adsorbed molecule, far too high. The methods' agreement is therefore also counted without it."], "members": [{"member": "at neighbouring atoms of two dimers in one row (Si–H and Si–H)", "r²SCAN+rVV10": 2.34, "HSE06-D3(BJ)": 2.32, "rev-vdW-DF2": 2.24, "RPBE": 2.14, "ωB97M-V": 2.85}, {"member": "at the two atoms of one dimer (Si–H and Si–H)", "r²SCAN+rVV10": 2.68, "HSE06-D3(BJ)": 2.64, "rev-vdW-DF2": 2.51, "RPBE": 2.53}], "agreement": {"margin": 0.03, "all methods but RPBE": {"on_each_member's_sign": {"agree": 2, "disagree": 0}, "on_each_pair's_order": {"agree": 1, "disagree": 0}}, "all methods": {"on_each_member's_sign": {"agree": 2, "disagree": 0}, "on_each_pair's_order": {"agree": 1, "disagree": 0}}, "HSE06-D3(BJ) against r²SCAN+rVV10": {"on_each_member's_sign": {"agree": 2, "disagree": 0}, "on_each_pair's_order": {"agree": 1, "disagree": 0}, "mean_difference": -0.03, "mean_absolute_difference_as_percent_of_the_mean_size": 1.2, "mean_absolute_difference_in_changes_between_members_as_percent_of_their_mean_size": 5.9}, "rev-vdW-DF2 against r²SCAN+rVV10": {"on_each_member's_sign": {"agree": 2, "disagree": 0}, "on_each_pair's_order": {"agree": 1, "disagree": 0}, "mean_difference": -0.135, "mean_absolute_difference_as_percent_of_the_mean_size": 5.4, "mean_absolute_difference_in_changes_between_members_as_percent_of_their_mean_size": 20.6}, "RPBE against r²SCAN+rVV10": {"on_each_member's_sign": {"agree": 2, "disagree": 0}, "on_each_pair's_order": {"agree": 1, "disagree": 0}, "mean_difference": -0.175, "mean_absolute_difference_as_percent_of_the_mean_size": 7.0, "mean_absolute_difference_in_changes_between_members_as_percent_of_their_mean_size": 14.7}}}, {"quantity": "the reaction energy, in eV", "methods_and_checks": ["Plane-wave PAW DFT on slabs in the DFT code, with no zero-point terms. A learned potential proposed the structures, r²SCAN+rVV10 converged them, and any other method is a single point on those. This sort of step missed our check against measurements. Against 6 measured barriers to the desorption of H₂ from Si, Ge and diamond, and of HCl and HBr from Ge, with zero-point terms added and the lowest of our mechanisms for each, r²SCAN+rVV10 was off by 0.33 eV on average (15% of their mean size), and too high in 4. On the same structures the error was 0.34 eV (15%) in HSE06-D3(BJ), 0.43 eV (19%) in rev-vdW-DF2, 0.49 eV (21%) in RPBE. Of 8 differences over 0.3 eV between those cases, r²SCAN+rVV10 had the right sign in 8, and was off by 0.63 eV (39%) on average. Most of the references rest on desorption peaks with an assumed prefactor, and are uncertain by about 15%. The largest misses, on diamond, are each for one mechanism. RPBE has no dispersion term, so can put a state that dispersion binds, as it does a large adsorbed molecule, far too high. The methods' agreement is therefore also counted without it."], "members": [{"member": "at neighbouring atoms of two dimers in one row (Si–H and Si–H)", "r²SCAN+rVV10": 2.3, "HSE06-D3(BJ)": 2.32, "rev-vdW-DF2": 2.24, "RPBE": 2.09, "ωB97M-V": 2.7}, {"member": "at the two atoms of one dimer (Si–H and Si–H)", "r²SCAN+rVV10": 2.2, "HSE06-D3(BJ)": 2.18, "rev-vdW-DF2": 1.95, "RPBE": 1.84}], "agreement": {"margin": 0.03, "all methods but RPBE": {"on_each_member's_sign": {"agree": 2, "disagree": 0}, "on_each_pair's_order": {"agree": 1, "disagree": 0}}, "all methods": {"on_each_member's_sign": {"agree": 2, "disagree": 0}, "on_each_pair's_order": {"agree": 1, "disagree": 0}}, "HSE06-D3(BJ) against r²SCAN+rVV10": {"on_each_member's_sign": {"agree": 2, "disagree": 0}, "on_each_pair's_order": {"agree": 1, "disagree": 0}, "mean_difference": 0.0, "mean_absolute_difference_as_percent_of_the_mean_size": 0.9, "mean_absolute_difference_in_changes_between_members_as_percent_of_their_mean_size": 40.0}, "rev-vdW-DF2 against r²SCAN+rVV10": {"on_each_member's_sign": {"agree": 2, "disagree": 0}, "on_each_pair's_order": {"agree": 1, "disagree": 0}, "mean_difference": -0.155, "mean_absolute_difference_as_percent_of_the_mean_size": 6.9, "mean_absolute_difference_in_changes_between_members_as_percent_of_their_mean_size": 190.0}, "RPBE against r²SCAN+rVV10": {"on_each_member's_sign": {"agree": 2, "disagree": 0}, "on_each_pair's_order": {"agree": 1, "disagree": 0}, "mean_difference": -0.285, "mean_absolute_difference_as_percent_of_the_mean_size": 12.7, "mean_absolute_difference_in_changes_between_members_as_percent_of_their_mean_size": 150.0}}}]}